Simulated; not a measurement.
{"formula": "SrNbO3", "space_group": "Cmcm", "property": "electric field gradients and quadrupole couplings", "method": {"name": "r²SCAN", "program": "dft", "known_error": "In our tests on 74 crystals, 83 quadrupole couplings of various elements lay typically 10% from the measured ones, and within 25% four times in five, though small ones can be far off."}, "notes": ["The gradients are for atoms at rest. Vzz is the tensor's principal value of largest size. A coupling is the size of eQVzz/h, for the isotope's tabulated quadrupole moment Q (Stone, IAEA, INDC(NDS)-0833, 2021). A site's number counts its element's sites in the structure's order."], "caution": "Some of these results are doubtful; see the notes after them.", "values": {"sites": {"Sr": {"Vzz_1e21_V_per_m2": -6.81, "asymmetry": 0.1, "isotope": "87Sr", "quadrupole_coupling_size_MHz": 50.2, "highest_NQR_line_MHz": 8.36}, "Nb": {"Vzz_1e21_V_per_m2": -5.32, "asymmetry": 0.83, "Vzz_axis": "along a (towards a neighbouring O)", "isotope": "93Nb", "quadrupole_coupling_size_MHz": 41.2, "highest_NQR_line_MHz": 6.46}, "O1": {"Vzz_1e21_V_per_m2": -0.7, "asymmetry": 0.2, "isotope": "17O", "quadrupole_coupling_size_MHz": 0.436, "highest_NQR_line_MHz": 0.13}, "O2": {"Vzz_1e21_V_per_m2": -2.44, "asymmetry": 0.02, "isotope": "17O", "quadrupole_coupling_size_MHz": 1.51, "highest_NQR_line_MHz": 0.452}, "O3": {"Vzz_1e21_V_per_m2": 0.44, "asymmetry": 0.08, "isotope": "17O", "quadrupole_coupling_size_MHz": 0.275, "highest_NQR_line_MHz": 0.082}}}, "structure": {"cell": {"a": 3.959, "b": 16.748, "c": 4.104}, "sites": [["Sr", "4c", 0, 0.1702, 0.25], ["Nb", "4c", 0, 0.4368, 0.25], ["O", "4c", 0, 0.3155, 0.25], ["O", "4c", 0, 0.5679, 0.25], ["O", "4c", 0, 0.9328, 0.25]], "relaxed_in": "r²SCAN", "starting_structure": "a calculated one from the Alexandria database"}, "ground_state": {"method": "r²SCAN", "program": "dft", "energy_above_hull_meV_per_atom": 89, "magnetic_order": "none"}, "notes_on_the_results": {"notes": ["At Nb, a coarser mesh of k-points changes the gradient by 5%.", "By Löwdin's projections, Nb's d orbitals hold 3.37 electrons, and dxy + dx²−y² − (dxz + dyz)/2 − dz² is +0.25, with z along the axis of Vzz. These counts move charge from anions to cations, so they compare only between sites with like neighbours, and to about 0.03 electron. A positive imbalance makes Vzz more positive, but uneven p orbitals, which aren't counted, often outweigh it.", "At Sr, O1, O2 and O3, a coarser mesh of k-points may change the gradient by up to a quarter, or by 0.04 × 10²¹ V/m² where it is small.", "Where the asymmetry is near 1, Vzz's sign and axis say little.", "The remaining notes are on the crystal's structure and ground state.", "Another structure of this formula, a measured one (COD 1521114) in space group Pnma, lies 89 meV per atom below the crystal."]}, "run_times": {"this_property": ["r²SCAN single point with electric field gradients, 2 runs (10 atoms): 15 s (1,440 k-points) and 23 s (2,940 k-points) on 16 vCPUs (Intel Xeon).", "r²SCAN single point (10 atoms, 630 k-points): 38 s on 4 vCPUs (Intel Xeon).", "Together these used 13 vCPU-minutes."]}}